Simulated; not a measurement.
{"formula": "Li4Fe3TeO12", "space_group": "P2", "property": "band gap", "method": {"name": "HSE06, without phonons or spin–orbit coupling, but for the values that name the coupling", "program": "dft", "known_error": "In our tests on 44 magnetic insulators of 3d metals, HSE06 missed the measured gap, mostly an edge of absorption, by 0.7 eV on average, and was usually too wide."}, "notes": ["Whether the gap is direct is judged in the zone of the magnetic cell, which is twice as large as the crystal's primitive cell and folds its bands.", "That is with the moments along c, and is only an estimate, since a magnet's band edges may be other states in the two methods.", "The remaining notes are on the crystal's structure and ground state.", "r²SCAN+U can choose the wrong magnetic order, or give one to a crystal that really has none."], "caution": "The crystal's structure or ground state is in some doubt; see the notes after the results.", "structure": {"cell": {"a": 4.814, "b": 8.173, "c": 4.894, "beta": 92.53}, "sites": [["Li", "1a", 0, 0, 0], ["Li", "1b", 0, 0.4132, 0.5], ["Li", "1c", 0.5, 0.8712, 0], ["Li", "1d", 0.5, 0.5217, 0.5], ["Fe", "1a", 0, 0.6089, 0], ["Fe", "1b", 0, 0.7912, 0.5], ["Fe", "1c", 0.5, 0.3126, 0], ["Te", "1d", 0.5, 0.1064, 0.5], ["O", "2e", 0.1915, 0.7826, 0.1899], ["O", "2e", 0.1999, 0.6298, 0.6867], ["O", "2e", 0.243, 0.4668, 0.1533], ["O", "2e", 0.2545, 0.9504, 0.6601], ["O", "2e", 0.2861, 0.1264, 0.1731], ["O", "2e", 0.3003, 0.2893, 0.6746]], "relaxed_in": "r²SCAN+U (U = 2.5 eV on Fe)", "starting_structure": "a calculated one from the Alexandria database"}, "values": {"band_gap_eV": 1.62, "gap_type": "indirect, but nearly direct", "least_direct_gap_eV": 1.64, "band_gap_with_spin_orbit_eV": 1.61, "sizes_of_the_largest_moments_within_atomic_spheres_μB": {"Fe": 3.27, "O": 0.12}}, "ground_state": {"method": "r²SCAN+U", "program": "dft", "energy_above_hull_meV_per_atom": 132, "band_gap_eV": 0.68, "band_gap_with_spin_orbit_eV": 0.67, "magnetic_order": "antiferromagnetic", "kind_of_order_is_decided_in_this_method": false}, "notes_on_the_results": {"notes": ["The gap with spin–orbit coupling is HSE06's, less the 0.01 eV that the coupling takes from the gap in r²SCAN+U on this structure.", "The remaining notes are on the crystal's structure and ground state.", "The magnetic order is undecided, since the lowest states are too close to rank with confidence.", "The gap depends on the order: in r²SCAN+U and on the same k-points, another state, with a net moment of 4.0 μB per formula unit, has a gap that is 0.12 eV narrower."]}, "run_times": {"this_property": ["HSE06 single point with band energies (40 atoms, 18 k-points, bands at 10 k-points, spin-polarised): 5.1 min on 16 vCPUs (Intel Xeon)."]}}